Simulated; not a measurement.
{"formula": "Pd3Ag2Au4", "space_group": "C2/m", "property": "Mössbauer parameters", "of": {"nucleus": "197Au"}, "method": {"name": "r²SCAN", "program": "dft", "known_error": "Those of linear gold(I) were 11 to 38% too small, and those of square-planar gold(III) up to 1.9 mm/s off, most of all where the measured one is near zero."}, "notes": ["Spin–orbit coupling is left out, which can move the gradients at and beside Au. In our tests it moved some heavy elements' by next to nothing, and Bi's in Bi₂Se₃ by over half.", "Where the asymmetry is near 1, the signs and Vzz's axis say little."], "caution": "Some of these results are doubtful; see the notes after them.", "structure": {"cell": {"a": 9.001, "b": 4.063, "c": 8.557, "beta": 108.21}, "sites": [["Pd", "2a", 0, 0, 0], ["Pd", "4i", 0.3354, 0, 0.4451], ["Ag", "4i", 0.3305, 0, 0.7744], ["Au", "4i", 0.0044, 0, 0.3362], ["Au", "4i", 0.3347, 0, 0.1111]], "relaxed_in": "r²SCAN", "starting_structure": "a calculated one from the Alexandria database"}, "values": {"sites": {"Au1": {"isomer_shift_mm_per_s": null, "quadrupole_splitting_mm_per_s": -0.2, "Vzz_1e21_V_per_m2": -1.73, "asymmetry": 0.84, "Vzz_axis": "at 17° to its shortest bond (to Au)"}, "Au2": {"isomer_shift_mm_per_s": null, "quadrupole_splitting_mm_per_s": 0.1, "Vzz_1e21_V_per_m2": 0.96, "asymmetry": 0.38, "Vzz_axis": "at 46° to its shortest bond (to Pd)"}}}, "ground_state": {"method": "r²SCAN", "program": "dft", "energy_above_hull_meV_per_atom": 3, "magnetic_order": "none"}, "notes_on_the_results": {"notes": ["The parameters are for atoms at rest. Velocities are for the γ ray of 77.3 keV. The splitting has the sign of eQVzz, for the ground level's tabulated quadrupole moment Q of +547 mb (Stone, IAEA, INDC(NDS)-0833, 2021). A site's number counts its element's sites in the structure's order.", "At Au1 the isomer shift comes out as +0.57 mm/s.", "At Au2 the isomer shift comes out as +0.37 mm/s.", "At Au2, a coarser mesh of k-points changes the quadrupole splitting by 0.01 mm/s.", "By Löwdin's projections in the DFT code, Au1's d orbitals hold 9.76 electrons, and dxy + dx²−y² − (dxz + dyz)/2 − dz² is +0.01, with z along the axis of Vzz; Au2's d orbitals hold 9.78 electrons, and dxy + dx²−y² − (dxz + dyz)/2 − dz² is −0.01, with z along the axis of Vzz. These counts move charge from anions to cations, so they compare only between sites with like neighbours, and to about 0.03 electron. A positive imbalance makes Vzz more positive, but uneven p orbitals, which aren't counted, often outweigh it.", "The isomer shift is against a source in Pt, from the density at the nucleus by a straight line that is fitted to the measured shifts of 12 sites. It misses those by nearly a fifth of their range, so the shift isn't given as a value."]}, "run_times": {"this_property": ["r²SCAN single point with electric field gradients (9 atoms, 2,800 k-points): 42 s on 16 vCPUs (Intel Xeon).", "r²SCAN single point with electric field gradients on a coarser k-mesh as a check (9 atoms, 1,512 k-points): 53 s on 16 vCPUs (Intel Xeon).", "r²SCAN single point (9 atoms, 576 k-points): 13 s on 16 vCPUs (AMD EPYC).", "Together these used 29 vCPU-minutes."]}}